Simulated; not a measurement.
{"formula": "ThS2", "space_group": "Pnma", "property": "infrared spectrum", "method": {"name": "r²SCAN, from the harmonic vibrations at Γ and the Born charges", "program": "dft", "known_error": "In our tests of r²SCAN on 200 measured infrared and Raman lines of 41 crystals, half of the frequencies were within 1.6% and nine in ten within 7%, soft ones worst, but no intensity was compared with a measurement."}, "notes": ["By symmetry, the optical modes are 6Ag + 3B1g + 6B2g + 3B3g, seen in Raman spectra alone; 5B1u + 2B2u + 5B3u, seen in infrared spectra alone; and 3Au, seen in neither.", "Only a few kinds of bond are examined in naming a mode's motion, so it may also stretch others.", "The lines are at their harmonic, transverse frequencies. Stability away from Γ wasn't calculated. Intensities are areas, averaged over directions and for a mole of the formula as it's written. A relative one has the largest as 100, and is null where symmetry forbids the line. Brackets give the direction of the field that is absorbed. Only the main shares of the kinetic energy are given.", "The values leave out spin–orbit coupling.", "The remaining notes are on the crystal's structure and ground state.", "A real form can lie above another if it is made at high pressure or temperature. DFT can also misrank two forms, as r²SCAN puts rutile above anatase, and hcp Co above bcc.", "The gap in r²SCAN is typically 20 to 30% too narrow, by our tests."], "structure": {"cell": {"a": 7.287, "b": 4.31, "c": 8.648}, "sites": [["Th", "4c", 0.2499, 0.25, 0.1163], ["S", "4c", 0.3605, 0.25, 0.4287], ["S", "4c", 0.4729, 0.25, 0.8354]], "relaxed_in": "r²SCAN", "starting_structure": "a measured one from the Crystallography Open Database"}, "values": {"infrared_active_lines": 12, "strongest_line_cm-1": 147, "its_intensity_km_per_mol": 578, "total_intensity_km_per_mol": 1928, "highest_polar_longitudinal_frequency_cm-1": 343, "lines": [{"frequency_cm-1": 44, "symmetry": "Au", "relative_intensity": null, "raman_active": false, "kinetic_energy": "Th 90%"}, {"frequency_cm-1": 60, "symmetry": "B3g", "relative_intensity": null, "raman_active": true, "kinetic_energy": "Th 96%"}, {"frequency_cm-1": 63, "symmetry": "B1g", "relative_intensity": null, "raman_active": true, "kinetic_energy": "Th 97%"}, {"frequency_cm-1": 64, "symmetry": "Ag", "relative_intensity": null, "raman_active": true, "kinetic_energy": "Th 95%"}, {"frequency_cm-1": 75, "symmetry": "B1u (∥ c)", "relative_intensity": 5, "raman_active": false, "kinetic_energy": "Th 79%, S 21%"}, {"frequency_cm-1": 92, "symmetry": "B3u (∥ a)", "relative_intensity": 18, "raman_active": false, "kinetic_energy": "Th 68%, S 32%"}, {"frequency_cm-1": 92, "symmetry": "Ag", "relative_intensity": null, "raman_active": true, "kinetic_energy": "Th 96%"}, {"frequency_cm-1": 114, "symmetry": "B2g", "relative_intensity": null, "raman_active": true, "kinetic_energy": "Th 96%"}, {"frequency_cm-1": 143, "symmetry": "B2g", "relative_intensity": null, "raman_active": true, "kinetic_energy": "Th 97%"}, {"frequency_cm-1": 147, "symmetry": "B2u (∥ b)", "relative_intensity": 100, "raman_active": false, "kinetic_energy": "S 83%, Th 17%", "motion": "stretches Th–S"}, {"frequency_cm-1": 164, "symmetry": "B1u (∥ c)", "relative_intensity": 40, "raman_active": false, "kinetic_energy": "S 74%, Th 26%", "motion": "stretches Th–S"}, {"frequency_cm-1": 167, "symmetry": "Au", "relative_intensity": null, "raman_active": false, "kinetic_energy": "S 95%", "motion": "stretches Th–S"}, {"frequency_cm-1": 173, "symmetry": "B3u (∥ a)", "relative_intensity": 58, "raman_active": false, "kinetic_energy": "S 57%, Th 43%"}, {"frequency_cm-1": 182, "symmetry": "Ag", "relative_intensity": null, "raman_active": true, "kinetic_energy": "S 98%", "motion": "stretches Th–S"}, {"frequency_cm-1": 187, "symmetry": "B1g", "relative_intensity": null, "raman_active": true, "kinetic_energy": "S 100%", "motion": "stretches Th–S"}, {"frequency_cm-1": 196, "symmetry": "B2g", "relative_intensity": null, "raman_active": true, "kinetic_energy": "S 97%", "motion": "stretches Th–S"}, {"frequency_cm-1": 199, "symmetry": "B3g", "relative_intensity": null, "raman_active": true, "kinetic_energy": "S 99%", "motion": "stretches Th–S"}, {"frequency_cm-1": 202, "symmetry": "B3u (∥ a)", "relative_intensity": 27, "raman_active": false, "kinetic_energy": "S 92%"}, {"frequency_cm-1": 210, "symmetry": "B1u (∥ c)", "relative_intensity": 42, "raman_active": false, "kinetic_energy": "S 88%"}, {"frequency_cm-1": 213, "symmetry": "Ag", "relative_intensity": null, "raman_active": true, "kinetic_energy": "S 100%"}, {"frequency_cm-1": 239, "symmetry": "Au", "relative_intensity": null, "raman_active": false, "kinetic_energy": "S 94%"}, {"frequency_cm-1": 251, "symmetry": "B2g", "relative_intensity": null, "raman_active": true, "kinetic_energy": "S 98%"}, {"frequency_cm-1": 252, "symmetry": "B3u (∥ a)", "relative_intensity": 2, "raman_active": false, "kinetic_energy": "S 99%"}, {"frequency_cm-1": 258, "symmetry": "B2u (∥ b)", "relative_intensity": 14, "raman_active": false, "kinetic_energy": "S 96%"}, {"frequency_cm-1": 266, "symmetry": "B2g", "relative_intensity": null, "raman_active": true, "kinetic_energy": "S 100%"}, {"frequency_cm-1": 278, "symmetry": "Ag", "relative_intensity": null, "raman_active": true, "kinetic_energy": "S 96%", "motion": "stretches Th–S"}, {"frequency_cm-1": 286, "symmetry": "B1g", "relative_intensity": null, "raman_active": true, "kinetic_energy": "S 97%"}, {"frequency_cm-1": 287, "symmetry": "B3g", "relative_intensity": null, "raman_active": true, "kinetic_energy": "S 97%"}, {"frequency_cm-1": 290, "symmetry": "B1u (∥ c)", "relative_intensity": 12, "raman_active": false, "kinetic_energy": "S 98%"}, {"frequency_cm-1": 292, "symmetry": "Ag", "relative_intensity": null, "raman_active": true, "kinetic_energy": "S 98%"}, {"frequency_cm-1": 303, "symmetry": "B1u (∥ c)", "relative_intensity": 14, "raman_active": false, "kinetic_energy": "S 98%", "motion": "stretches Th–S"}, {"frequency_cm-1": 320, "symmetry": "B2g", "relative_intensity": null, "raman_active": true, "kinetic_energy": "S 99%", "motion": "stretches Th–S"}, {"frequency_cm-1": 334, "symmetry": "B3u (∥ a)", "relative_intensity": 0, "raman_active": false, "kinetic_energy": "S 98%", "motion": "stretches Th–S"}]}, "ground_state": {"method": "r²SCAN", "program": "dft", "energy_above_hull_meV_per_atom": 13, "magnetic_order": "none"}, "notes_on_the_results": {"notes": ["The Born charges, as means over directions and each element's atoms, are 5.72 for Th and −2.86 for S.", "The remaining notes are on the crystal's structure and ground state.", "The crystal lies 13 meV per atom above another structure of this formula, one from Alexandria in space group Fm-3m."]}, "run_times": {"this_property": ["r²SCAN DFPT Γ-point phonons, permittivity and Born charges with their ground state (12 atoms, 90 k-points, further k-points of its own for the field's response): 65 s on 16 vCPUs (AMD EPYC)."]}}